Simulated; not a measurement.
{"formula": "LiIn2PuBr6", "space_group": "R-3", "property": "refractive index and optical absorption", "method": {"name": "r²SCAN+rVV10 by independent particles, moved to HSE06's gap, without excitons, local fields, phonons or spin–orbit coupling", "program": "dft", "known_error": "We have no test on magnets, and in our tests on 54 other crystals with direct gaps over 1.2 eV, it missed the refractive index measured below the gap by 3% on average."}, "notes": ["Spin–orbit coupling, which is left out, splits a partly filled f shell, and may change the gap and this spectrum markedly.", "The onsets share the error of HSE06's gap. We have no test on such magnets, and in our tests on four magnetic dioxides of actinides HSE06 missed the measured gap by 0.3 eV on average.", "Coordinates of k are in the reciprocal axes of the conventional cell.", "The remaining notes are on the crystal's structure and ground state.", "A partly filled 5f shell has several states in r²SCAN, and a calculation can end in one that is up to 0.1 eV per atom above the lowest, with another gap and another ranking of the magnetic orders.", "r²SCAN puts the filled 5f levels of plutonium too high and the empty ones too low, so the real gap may be much wider than r²SCAN's, as it was by 1.5 to 2 eV in our tests of three dioxides.", "With spin–orbit coupling a gap in r²SCAN+rVV10 is usually too narrow, so it needn't be nearer the real one than the gap without.", "r²SCAN+rVV10 can choose the wrong magnetic order, or give one to a crystal that really has none."], "caution": "Some of these results are doubtful; see the notes after them.", "structure": {"cell": {"a": 7.777, "c": 18.19}, "sites": [["Li", "3a", 0, 0, 0], ["In", "6c", 0, 0, 0.2227], ["Pu", "3b", 0, 0, 0.5], ["Br", "18f", 0.0147, 0.4275, 0.7502]], "relaxed_in": "r²SCAN+rVV10", "starting_structure": "a calculated one from the Alexandria database"}, "values": {"refractive_index_at_long_wavelengths": 1.96, "electronic_permittivity": 3.84, "refractive_index_at_589_nm": 2.01, "refractive_index_at_589_nm_by_polarisation": {"across c": 2.03, "along c": 1.97}, "birefringence_at_long_wavelengths": 0.059, "birefringence_at_589_nm": 0.066, "abbe_number": 25, "onset_of_direct_absorption_at_1_per_μm_eV": 3.19, "onset_above_band_gap_eV": 0.29, "onset_of_direct_absorption_at_10_per_μm_eV": 5.17, "direct_absorption_at_589_nm_per_μm": 0, "efficiency_of_an_ideal_solar_cell_0.5_μm_thick_by_direct_absorption_percent": 1.3}, "ground_state": {"method": "r²SCAN+rVV10", "program": "dft", "energy_above_hull_meV_per_atom": 36, "magnetic_order": "ferromagnetic", "kind_of_order_is_decided_in_this_method": false}, "notes_on_the_results": {"notes": ["Every transition is moved up by 1.86 eV, which makes the least direct gap 2.91 eV, as in HSE06. That is also its band gap, to within 0.02 eV.", "The transition across r²SCAN+rVV10's least direct gap, at the zone-boundary point k = (0.5, 0, 0.5), is forbidden or nearly so: its Kane energy 2|p|²/m is under 0.01 eV. The first transition at that point whose mean Kane energy is 1 eV or more lies 2.50 eV higher.", "Some polarisation reaches 1 per μm at 3.17 eV, but from 3.67 to 3.99 eV none does, and only at 4.12 eV do they all. By axis, it is first reached at 3.18 eV across c and 3.20 eV along c. In between, the strongest absorption falls back to 0.01 per μm, at 3.41 eV.", "Up to 10 eV, the mean ε₂, smoothed by 0.1 eV, has peaks of 0.18 at 4.2 eV, 4.0 at 6.0 eV and 7.2 at 7.2 eV.", "Sunlight (AM1.5G) offers 2.5 mA/cm² above the band gap of 2.90 eV, of which a film 500 nm thick on a mirror, with no reflection at its front, absorbs 0.6. With only the radiative loss of a perfect absorber with that gap, a film's efficiency would be 1.3%. That is as uncertain as the absorption near the edge.", "The shift exceeds the gap that it corrects, so the strength of the absorption near the edge is uncertain. Where that absorption is strong, the index is uncertain too, even at long wavelengths. In a magnet one shift for all transitions is crude, and those within an ion's own shell, which colour many such crystals, are missing. Its magnetic order, with its orbitals, has less symmetry than the given structure, and so adds to any difference between polarisations. Domains, or warmth, would average that part out. With Pu, spin–orbit coupling could lower the edge by anything from almost nothing to about 1.2 eV, and no value from this spectrum is corrected for that. If p, d or f levels of Pu form a band edge, spin–orbit coupling mixes them, which can brighten a weak or forbidden transition, though not one that parity forbids, and can shrink the spread between polarisations. r²SCAN+rVV10 misplaces the f levels of Pu, so the transitions from or to them are unreliable.", "The order of its spins splits polarisations that the given structure makes alike, so the spread of the onsets is unsure, and the birefringence may owe something to that order.", "A weaker band lies below the main absorption, and the onset at 1 per μm may be either's.", "The remaining notes are on the crystal's structure and ground state.", "The crystal's relaxation moved far from the starting structure.", "The crystal's relaxation began in space group R3 with 10 atoms in the primitive cell, and ended within 0.03 Å of the higher symmetry of space group R-3.", "The ground state's moments on plutonium are the spins alone, without the orbital moments that spin–orbit coupling brings. The real moments on plutonium, and their order, may be quite different, or they may vanish.", "The magnetic order is undecided, since the lowest states are too close to rank with confidence.", "A distortion to a lower symmetry strains the crystal by up to 1.1% and shifts atoms by up to 0.09 Å, which is averaged out in the structure that is given.", "The magnetic order is in doubt, since the runs that ranked the orders may have filled the orbitals differently."]}, "run_times": {"this_property": ["HSE06 single point with band energies, 2 runs (10 atoms, 3×3×3 k-mesh, bands at 7 k-points, spin-polarised): 7.2 to 7.5 min each on 16 vCPUs.", "PBEsol+U single point, 2 runs (10 atoms, 12 k-points, spin-polarised): 16 to 32 s each on 4 vCPUs (Intel Xeon).", "PBEsol+U search for the lowest filling of the orbitals (10 atoms, 12 k-points, spin-polarised, light settings): 1.8 min on 4 vCPUs (Intel Xeon).", "r²SCAN+rVV10 single point with independent-particle optics, 2 runs (10 atoms, 5×5×5 k-mesh, spin-polarised): 7.1 min (1 k-point for the optics, 29 empty bands) and 8.9 min (68 empty bands, k·p interpolation between the k-points) on 16 vCPUs.", "Together these used 8.4 vCPU-hours."]}}